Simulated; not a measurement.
{"material": "amorphous Sn₀.₇Al₀.₃O₁.₈₅ on Si", "family": "amorphous insulators on silicon, germanium and other cubic channels", "design": {"channel": "Si", "host": "Sn", "guest": "Al", "share": 0.3, "nitrogen": 0}, "what": "one periodic stack of amorphous Sn₀.₇Al₀.₃O₁.₈₅ and Si(001), with two interfaces", "formula": "Al14Sn32O101Si88", "method": "A stack is periodic, with two abrupt interfaces on Si(001), and has no native oxide, interlayer, hydrogen or fixed charge. The insulator has just enough extra anions to take the electrons of the faces' cut bonds. The insulator was melted and quenched between the faces by the learned potential PET-MAD, with every mass set to 25 u, under restraints that keep the channel whole, its back bonds free of anions, the anions apart and the film unpolarised. Then r²SCAN relaxed it for up to about eight steps at one k-point, with the channel's inner planes held, and lined up the two sides by the potentials at their atoms. The insulator's edges are medians over 6 cells of the glass alone, which PET-MAD quenched and r²SCAN relaxed. They are from PBE0 with 1/ε∞ of exact exchange, in one snapshot of PET-MAD's zero-point and 300 K vibrations. The channel's edges are HSE06's at r²SCAN's lattice, with the valence edge raised as spin–orbit coupling raises r²SCAN's. The code is our DFT code, but for the channel's lattice and spin–orbit shift and the glass's ε∞, which are VASP's.", "check_against_measurements": {"summary": "This method failed its check, against internal photoemission from one group on 12 channels and photoemission from seven groups on silicon. Between channels, a change in the insulator's conduction edge over the channel's valence edge was 0.68 eV off (root mean square), where 0.5 was allowed and predicting no change gives 0.70. A change of insulator was 0.69 eV off for electrons, against 0.64, and 0.87 for holes, against 0.92. Without silica, both were about twice as far off as predicting no change. Against internal photoemission, the conduction edges of insulators other than silica lay 0.5 eV too low on silicon, on average, and 0.5 eV too high on germanium. Barriers for holes were 0.7 eV too high on average, and Al₂O₃'s and HfO₂'s on silicon 0.9 to 2.3 eV too high. Nine of the alloy channels weren't compared, SiGe among them. The channel's gap, which the barrier for electrons subtracts, is unchecked, as are the density, the permittivity and the bonds.", "properties": {}}, "caveats": ["The potential feels no long-range field, and it sets where the ions near the interface end up, and so the interface's dipole. Melting eight pairs again in r²SCAN moved their mean barriers by up to 0.7 eV, and the standard errors leave that out.", "A stack has a gap if r²SCAN gives it over 0.3 eV at its one k-point. The others are averaged in, and the mean is unsound if they are the majority.", "By our own rule, a cell is partly crystallised if its cations' strongest Bragg peak is over half a perfect crystal's. Glassy ones have 0.15 to 0.4 of it, and some lie between.", "The hybrid's gaps of these glasses can miss those of real films by about 2 eV either way. Silica's is 9.9 eV against a measured 8.9 (Afanas'ev and Stesmans, 2000)."], "this_stack": {"electron_barrier_ev": null, "hole_barrier_ev": null, "r2scan_gap_at_one_k_point_ev": 0.064}, "mean_of_all_stacks": {"electron_barrier_ev": null, "hole_barrier_ev": null, "percent_with_a_gap": 20.0}, "partly_crystallised": false, "strongest_bragg_peak_of_the_cations": 0.401, "mean_atom_of_the_channel_faces": {"bonds_to_insulator_anions": 2.188, "bonds_to_insulator_cations": 0.0, "bonds_along_the_face": 0.0, "share_with_under_four_bonds": 0.0}, "largest_force_left_ev_angstrom": 0.407, "quench_ps": 13.8, "structure_from_learned_potential": {"lattice_angstrom": [[10.88, 0.0, 0.0], [0.0, 10.88, 0.0], [0.0, 0.0, 33.14]], "sites_fractional": [["Si", 0.9935, 0.0269, 0.4111], ["Si", 0.2144, 0.2261, 0.4127], ["Si", 0.0285, 0.5261, 0.415], ["Si", 0.2167, 0.7544, 0.4189], ["Si", 0.573, 0.0037, 0.4177], ["Si", 0.7322, 0.2445, 0.4042], ["Si", 0.5136, 0.5333, 0.4099], ["Si", 0.7407, 0.7172, 0.4091], ["Si", 0.1279, 0.381, 0.3714], ["Si", 0.3628, 0.1196, 0.3741], ["Si", 0.1098, 0.8803, 0.3721], ["Si", 0.3679, 0.6463, 0.3733], ["Si", 0.6139, 0.3841, 0.368], ["Si", 0.874, 0.1356, 0.3648], ["Si", 0.6434, 0.8695, 0.3682], ["Si", 0.8815, 0.6131, 0.3695], ["Si", 0.0054, 0.2591, 0.3277], ["Si", 0.244, 0.9956, 0.3297], ["Si", 0.9973, 0.7491, 0.3292], ["Si", 0.2552, 0.5062, 0.3306], ["Si", 0.4934, 0.2464, 0.3303], ["Si", 0.7552, 0.0014, 0.3266], ["Si", 0.5007, 0.7553, 0.3294], ["Si", 0.75, 0.4978, 0.3279], ["Si", 0.125, 0.125, 0.2873], ["Si", 0.375, 0.375, 0.2873], ["Si", 0.125, 0.625, 0.2873], ["Si", 0.375, 0.875, 0.2873], ["Si", 0.625, 0.125, 0.2873], ["Si", 0.875, 0.375, 0.2873], ["Si", 0.625, 0.625, 0.2873], ["Si", 0.875, 0.875, 0.2873], ["Si", 0.0, 0.0, 0.2462], ["Si", 0.25, 0.25, 0.2462], ["Si", 0.0, 0.5, 0.2462], ["Si", 0.25, 0.75, 0.2462], ["Si", 0.5, 0.0, 0.2462], ["Si", 0.75, 0.25, 0.2462], ["Si", 0.5, 0.5, 0.2462], ["Si", 0.75, 0.75, 0.2462], ["Si", 0.125, 0.375, 0.2052], ["Si", 0.375, 0.125, 0.2052], ["Si", 0.125, 0.875, 0.2052], ["Si", 0.375, 0.625, 0.2052], ["Si", 0.625, 0.375, 0.2052], ["Si", 0.875, 0.125, 0.2052], ["Si", 0.625, 0.875, 0.2052], ["Si", 0.875, 0.625, 0.2052], ["Si", 0.0, 0.25, 0.1641], ["Si", 0.25, 0.0, 0.1641], ["Si", 0.0, 0.75, 0.1641], ["Si", 0.25, 0.5, 0.1641], ["Si", 0.5, 0.25, 0.1641], ["Si", 0.75, 0.0, 0.1641], ["Si", 0.5, 0.75, 0.1641], ["Si", 0.75, 0.5, 0.1641], ["Si", 0.125, 0.125, 0.1231], ["Si", 0.375, 0.375, 0.1231], ["Si", 0.125, 0.625, 0.1231], ["Si", 0.375, 0.875, 0.1231], ["Si", 0.625, 0.125, 0.1231], ["Si", 0.875, 0.375, 0.1231], ["Si", 0.625, 0.625, 0.1231], ["Si", 0.875, 0.875, 0.1231], ["Si", 0.0041, 0.9977, 0.082], ["Si", 0.2486, 0.245, 0.0802], ["Si", 0.0051, 0.4952, 0.0815], ["Si", 0.2501, 0.7471, 0.0838], ["Si", 0.501, 0.0046, 0.0785], ["Si", 0.7483, 0.25, 0.0818], ["Si", 0.5015, 0.5004, 0.0815], ["Si", 0.7488, 0.7489, 0.0803], ["Si", 0.1209, 0.3647, 0.0381], ["Si", 0.3661, 0.1206, 0.0354], ["Si", 0.1286, 0.8671, 0.0425], ["Si", 0.3681, 0.6217, 0.0427], ["Si", 0.6409, 0.3892, 0.0418], ["Si", 0.8873, 0.1354, 0.0445], ["Si", 0.6249, 0.8759, 0.0373], ["Si", 0.8784, 0.617, 0.0413], ["Si", 0.976, 0.256, 0.9941], ["Si", 0.2662, 0.9595, 0.9968], ["Si", 0.9835, 0.7677, 0.0017], ["Si", 0.2705, 0.4774, 0.9998], ["Si", 0.4017, 0.2466, 0.9774], ["Si", 0.7553, 0.9289, 0.9807], ["Si", 0.4747, 0.7574, 0.0009], ["Si", 0.7835, 0.475, 0.9958], ["Sn", 0.4466, 0.4302, 0.5058], ["O", 0.8744, 0.3618, 0.9825], ["O", 0.2819, 0.6118, 0.6203], ["Al", 0.9572, 0.6838, 0.7488], ["O", 0.1275, 0.6344, 0.4263], ["O", 0.1774, 0.1713, 0.8033], ["O", 0.6292, 0.1413, 0.4147], ["O", 0.7927, 0.3024, 0.4434], ["O", 0.9711, 0.9545, 0.654], ["O", 0.5368, 0.5545, 0.6477], ["Sn", 0.3359, 0.8343, 0.7027], ["O", 0.2914, 0.7042, 0.8095], ["Sn", 0.8606, 0.8342, 0.6812], ["Sn", 0.093, 0.3034, 0.6196], ["Sn", 0.6643, 0.4627, 0.788], ["O", 0.1117, 0.7112, 0.8798], ["Sn", 0.8386, 0.1055, 0.6346], ["O", 0.9894, 0.0468, 0.8084], ["O", 0.779, 0.0587, 0.9572], ["O", 0.3748, 0.8608, 0.9859], ["Sn", 0.8616, 0.2967, 0.7106], ["O", 0.0292, 0.3215, 0.7377], ["O", 0.8887, 0.8847, 0.9984], ["O", 0.0067, 0.2271, 0.4893], ["O", 0.663, 0.1314, 0.8105], ["O", 0.9538, 0.2408, 0.6579], ["O", 0.7441, 0.5515, 0.9572], ["O", 0.4052, 0.1515, 0.7816], ["O", 0.1093, 0.1207, 0.4208], ["O", 0.9403, 0.66, 0.6935], ["O", 0.45, 0.3808, 0.9031], ["O", 0.3311, 0.6484, 0.8892], ["O", 0.1821, 0.9106, 0.5792], ["O", 0.2505, 0.8238, 0.4605], ["Sn", 0.3467, 0.2101, 0.6562], ["Al", 0.1045, 0.0776, 0.9254], ["O", 0.4471, 0.9579, 0.8152], ["O", 0.6936, 0.3391, 0.882], ["O", 0.8615, 0.7166, 0.8946], ["O", 0.319, 0.7428, 0.5418], ["O", 0.714, 0.2189, 0.668], ["O", 0.775, 0.4518, 0.6865], ["O", 0.7257, 0.9697, 0.6576], ["O", 0.226, 0.4113, 0.8725], ["O", 0.4719, 0.0924, 0.6432], ["O", 0.4463, 0.9371, 0.5237], ["Sn", 0.8229, 0.0333, 0.8991], ["O", 0.1574, 0.1596, 0.8805], ["O", 0.0293, 0.7298, 0.9574], ["O", 0.7826, 0.5125, 0.8331], ["Sn", 0.7641, 0.6946, 0.8472], ["Al", 0.4405, 0.9976, 0.7614], ["O", 0.9924, 0.9554, 0.9088], ["Al", 0.9007, 0.348, 0.4775], ["O", 0.2109, 0.5287, 0.959], ["O", 0.4712, 0.33, 0.6857], ["O", 0.3353, 0.4573, 0.7568], ["Sn", 0.1878, 0.5031, 0.7127], ["Sn", 0.1486, 0.5411, 0.9036], ["O", 0.0253, 0.1839, 0.9557], ["Al", 0.0419, 0.176, 0.8378], ["O", 0.9563, 0.8496, 0.7365], ["Sn", 0.6036, 0.7275, 0.6509], ["Sn", 0.8814, 0.9243, 0.7886], ["O", 0.6232, 0.6432, 0.8885], ["O", 0.0488, 0.5589, 0.7637], ["O", 0.8407, 0.3394, 0.5273], ["Sn", 0.4045, 0.4916, 0.6028], ["O", 0.7093, 0.9275, 0.7683], ["Al", 0.5742, 0.019, 0.6754], ["Sn", 0.4724, 0.5418, 0.8787], ["O", 0.6363, 0.0546, 0.8872], ["O", 0.8124, 0.7593, 0.4489], ["O", 0.3932, 0.3892, 0.9941], ["O", 0.5298, 0.3479, 0.6014], ["O", 0.8697, 0.7295, 0.7939], ["Al", 0.9812, 0.4157, 0.7786], ["O", 0.4441, 0.4899, 0.451], ["Sn", 0.6235, 0.9667, 0.8308], ["Al", 0.2879, 0.2814, 0.8952], ["O", 0.9867, 0.3338, 0.8245], ["O", 0.6265, 0.6255, 0.422], ["O", 0.4948, 0.7711, 0.6004], ["Sn", 0.9189, 0.1604, 0.5417], ["O", 0.5287, 0.6809, 0.9637], ["O", 0.3006, 0.369, 0.5336], ["O", 0.427, 0.0252, 0.4078], ["Sn", 0.4143, 0.2957, 0.7456], ["O", 0.2788, 0.3564, 0.6246], ["O", 0.2702, 0.2336, 0.7115], ["Sn", 0.6897, 0.3442, 0.5625], ["O", 0.6228, 0.7702, 0.8161], ["Sn", 0.303, 0.0704, 0.8345], ["O", 0.8145, 0.1471, 0.7391], ["Al", 0.9971, 0.7879, 0.9095], ["Sn", 0.1234, 0.1195, 0.7419], ["Sn", 0.1837, 0.2441, 0.5097], ["O", 0.825, 0.4172, 0.7617], ["O", 0.1834, 0.136, 0.6347], ["O", 0.2625, 0.2788, 0.4559], ["O", 0.5557, 0.0682, 0.7268], ["Sn", 0.5629, 0.2262, 0.8987], ["O", 0.185, 0.0642, 0.5101], ["O", 0.5918, 0.6074, 0.7557], ["Al", 0.1046, 0.9933, 0.6203], ["O", 0.4771, 0.8247, 0.7507], ["Al", 0.6341, 0.7776, 0.7577], ["O", 0.8307, 0.0095, 0.5272], ["O", 0.7013, 0.7636, 0.7062], ["O", 0.4845, 0.558, 0.5491], ["O", 0.0287, 0.4751, 0.628], ["Al", 0.6709, 0.6814, 0.9387], ["O", 0.5993, 0.3132, 0.7579], ["O", 0.6131, 0.9459, 0.4598], ["O", 0.2037, 0.9934, 0.9548], ["O", 0.2989, 0.9789, 0.7352], ["O", 0.7167, 0.835, 0.9451], ["O", 0.4001, 0.1804, 0.8708], ["O", 0.497, 0.8657, 0.6724], ["Sn", 0.8736, 0.5485, 0.6452], ["O", 0.7857, 0.7142, 0.6333], ["O", 0.9813, 0.4692, 0.4569], ["O", 0.2325, 0.8657, 0.6532], ["O", 0.9778, 0.4721, 0.9049], ["O", 0.7711, 0.1891, 0.5837], ["Sn", 0.2694, 0.9088, 0.515], ["O", 0.6857, 0.7756, 0.5228], ["O", 0.98, 0.0768, 0.5935], ["O", 0.589, 0.3264, 0.5137], ["Al", 0.2563, 0.7618, 0.8569], ["O", 0.7979, 0.9151, 0.8489], ["O", 0.502, 0.5075, 0.8194], ["Sn", 0.5153, 0.7735, 0.5388], ["Sn", 0.4083, 0.626, 0.7751], ["O", 0.0748, 0.2729, 0.5609], ["Sn", 0.6261, 0.3803, 0.6551], ["O", 0.9076, 0.1819, 0.8754], ["O", 0.2882, 0.2363, 0.946], ["Sn", 0.7742, 0.9007, 0.4847], ["O", 0.7481, 0.4516, 0.6088], ["O", 0.5319, 0.2069, 0.9573], ["O", 0.2384, 0.9201, 0.8591], ["Sn", 0.8691, 0.3717, 0.8724], ["Al", 0.6665, 0.1497, 0.759], ["O", 0.3066, 0.6661, 0.7222], ["Sn", 0.2971, 0.783, 0.6023], ["O", 0.9084, 0.9846, 0.4475]]}, "structure_after_r2scan": {"lattice_angstrom": [[10.88, 0.0, 0.0], [0.0, 10.88, 0.0], [0.0, 0.0, 33.14]], "sites_fractional": [["Si", 0.9928, 0.0269, 0.4093], ["Si", 0.214, 0.2226, 0.4119], ["Si", 0.024, 0.526, 0.4152], ["Si", 0.2097, 0.7545, 0.4158], ["Si", 0.5692, 0.0037, 0.4185], ["Si", 0.73, 0.2449, 0.4053], ["Si", 0.512, 0.5296, 0.41], ["Si", 0.7368, 0.7152, 0.4097], ["Si", 0.1256, 0.3808, 0.3728], ["Si", 0.3614, 0.1195, 0.3733], ["Si", 0.1061, 0.8807, 0.3698], ["Si", 0.3657, 0.6444, 0.3739], ["Si", 0.6114, 0.3818, 0.3681], ["Si", 0.8708, 0.1383, 0.3649], ["Si", 0.6411, 0.8694, 0.3693], ["Si", 0.8781, 0.613, 0.3701], ["Si", 0.005, 0.2588, 0.3279], ["Si", 0.2444, 0.9955, 0.3291], ["Si", 0.9945, 0.7466, 0.3286], ["Si", 0.2534, 0.5046, 0.3309], ["Si", 0.4919, 0.2443, 0.33], ["Si", 0.7536, 0.0003, 0.3271], ["Si", 0.4998, 0.7544, 0.3299], ["Si", 0.7484, 0.4964, 0.3281], ["Si", 0.125, 0.125, 0.2873], ["Si", 0.375, 0.375, 0.2873], ["Si", 0.125, 0.625, 0.2873], ["Si", 0.375, 0.875, 0.2873], ["Si", 0.625, 0.125, 0.2873], ["Si", 0.875, 0.375, 0.2873], ["Si", 0.625, 0.625, 0.2873], ["Si", 0.875, 0.875, 0.2873], ["Si", 0.0, 0.0, 0.2462], ["Si", 0.25, 0.25, 0.2462], ["Si", 0.0, 0.5, 0.2462], ["Si", 0.25, 0.75, 0.2462], ["Si", 0.5, 0.0, 0.2462], ["Si", 0.75, 0.25, 0.2462], ["Si", 0.5, 0.5, 0.2462], ["Si", 0.75, 0.75, 0.2462], ["Si", 0.125, 0.375, 0.2052], ["Si", 0.375, 0.125, 0.2052], ["Si", 0.125, 0.875, 0.2052], ["Si", 0.375, 0.625, 0.2052], ["Si", 0.625, 0.375, 0.2052], ["Si", 0.875, 0.125, 0.2052], ["Si", 0.625, 0.875, 0.2052], ["Si", 0.875, 0.625, 0.2052], ["Si", 0.0, 0.25, 0.1641], ["Si", 0.25, 0.0, 0.1641], ["Si", 0.0, 0.75, 0.1641], ["Si", 0.25, 0.5, 0.1641], ["Si", 0.5, 0.25, 0.1641], ["Si", 0.75, 0.0, 0.1641], ["Si", 0.5, 0.75, 0.1641], ["Si", 0.75, 0.5, 0.1641], ["Si", 0.125, 0.125, 0.1231], ["Si", 0.375, 0.375, 0.1231], ["Si", 0.125, 0.625, 0.1231], ["Si", 0.375, 0.875, 0.1231], ["Si", 0.625, 0.125, 0.1231], ["Si", 0.875, 0.375, 0.1231], ["Si", 0.625, 0.625, 0.1231], ["Si", 0.875, 0.875, 0.1231], ["Si", 0.005, 0.9949, 0.0822], ["Si", 0.2497, 0.2439, 0.0801], ["Si", 0.0071, 0.4936, 0.0816], ["Si", 0.2511, 0.7458, 0.084], ["Si", 0.5023, 0.0041, 0.0787], ["Si", 0.7477, 0.2479, 0.0817], ["Si", 0.5002, 0.5006, 0.0817], ["Si", 0.7498, 0.7482, 0.0804], ["Si", 0.1249, 0.3654, 0.0379], ["Si", 0.3675, 0.1193, 0.0358], ["Si", 0.1299, 0.8659, 0.0428], ["Si", 0.3698, 0.622, 0.0426], ["Si", 0.642, 0.3919, 0.0424], ["Si", 0.8897, 0.1337, 0.0451], ["Si", 0.6265, 0.8752, 0.0377], ["Si", 0.8798, 0.6164, 0.0421], ["Si", 0.9793, 0.2568, 0.9954], ["Si", 0.268, 0.9598, 0.9986], ["Si", 0.9859, 0.7652, 0.0028], ["Si", 0.2752, 0.4763, 0.0003], ["Si", 0.4051, 0.2441, 0.9782], ["Si", 0.7561, 0.925, 0.9815], ["Si", 0.4763, 0.7583, 0.0018], ["Si", 0.7863, 0.4753, 0.9967], ["Sn", 0.4534, 0.4039, 0.5037], ["O", 0.8765, 0.3618, 0.9837], ["O", 0.2724, 0.5818, 0.6071], ["Al", 0.9645, 0.6718, 0.7506], ["O", 0.1218, 0.6363, 0.426], ["O", 0.1842, 0.1666, 0.8038], ["O", 0.6346, 0.1374, 0.4189], ["O", 0.7903, 0.3092, 0.4435], ["O", 0.9838, 0.9384, 0.6552], ["O", 0.5132, 0.5211, 0.6433], ["Sn", 0.3375, 0.8232, 0.694], ["O", 0.2999, 0.6894, 0.8082], ["Sn", 0.8797, 0.8097, 0.6809], ["Sn", 0.0991, 0.2751, 0.6212], ["Sn", 0.6687, 0.4512, 0.7869], ["O", 0.1195, 0.7071, 0.8802], ["Sn", 0.8462, 0.0878, 0.635], ["O", 0.9997, 0.0364, 0.8097], ["O", 0.7812, 0.0555, 0.9584], ["O", 0.3777, 0.8627, 0.9873], ["Sn", 0.8623, 0.2839, 0.7096], ["O", 0.0313, 0.3055, 0.7379], ["O", 0.8893, 0.881, 0.9995], ["O", 0.0059, 0.2327, 0.489], ["O", 0.6598, 0.1302, 0.812], ["O", 0.9654, 0.2134, 0.6608], ["O", 0.7461, 0.552, 0.9584], ["O", 0.4071, 0.1345, 0.7782], ["O", 0.1088, 0.1178, 0.4216], ["O", 0.9651, 0.6375, 0.697], ["O", 0.4583, 0.3735, 0.9016], ["O", 0.339, 0.6433, 0.8877], ["O", 0.1661, 0.8791, 0.5731], ["O", 0.2345, 0.8356, 0.4563], ["Sn", 0.356, 0.1835, 0.6563], ["Al", 0.1059, 0.0766, 0.9272], ["O", 0.4586, 0.9478, 0.8146], ["O", 0.7071, 0.3277, 0.8888], ["O", 0.8691, 0.7122, 0.8952], ["O", 0.3324, 0.7469, 0.5295], ["O", 0.7263, 0.2124, 0.6676], ["O", 0.7798, 0.4411, 0.6859], ["O", 0.7374, 0.9563, 0.6587], ["O", 0.2334, 0.4054, 0.873], ["O", 0.478, 0.0624, 0.645], ["O", 0.4108, 0.9781, 0.522], ["Sn", 0.8272, 0.0263, 0.9005], ["O", 0.1605, 0.1546, 0.8819], ["O", 0.0338, 0.728, 0.9586], ["O", 0.785, 0.4985, 0.834], ["Sn", 0.773, 0.6815, 0.8482], ["Al", 0.4478, 0.9741, 0.7594], ["O", 0.9975, 0.9511, 0.9107], ["Al", 0.8977, 0.3516, 0.4782], ["O", 0.2163, 0.527, 0.9589], ["O", 0.4823, 0.3002, 0.6858], ["O", 0.3475, 0.4525, 0.7542], ["Sn", 0.1889, 0.5013, 0.7131], ["Sn", 0.1559, 0.5364, 0.9034], ["O", 0.0257, 0.1843, 0.9565], ["Al", 0.049, 0.1663, 0.8388], ["O", 0.9802, 0.8362, 0.7398], ["Sn", 0.6037, 0.7039, 0.6344], ["Sn", 0.8956, 0.9116, 0.7889], ["O", 0.6275, 0.6356, 0.889], ["O", 0.0555, 0.5447, 0.7665], ["O", 0.8405, 0.3354, 0.5282], ["Sn", 0.4005, 0.4541, 0.5981], ["O", 0.7196, 0.9269, 0.7729], ["Al", 0.5829, 0.9871, 0.6762], ["Sn", 0.4774, 0.5342, 0.8769], ["O", 0.6397, 0.0469, 0.8882], ["O", 0.8061, 0.7548, 0.4507], ["O", 0.3985, 0.3884, 0.994], ["O", 0.5378, 0.3118, 0.6014], ["O", 0.8852, 0.7197, 0.7978], ["Al", 0.9857, 0.4018, 0.7787], ["O", 0.4449, 0.4794, 0.4511], ["Sn", 0.6345, 0.9609, 0.8312], ["Al", 0.2897, 0.2717, 0.895], ["O", 0.9914, 0.3225, 0.825], ["O", 0.623, 0.623, 0.423], ["O", 0.4719, 0.7876, 0.5925], ["Sn", 0.9275, 0.1529, 0.5416], ["O", 0.5282, 0.6812, 0.9644], ["O", 0.3089, 0.3448, 0.5347], ["O", 0.4247, 0.0302, 0.4085], ["Sn", 0.4182, 0.2856, 0.7441], ["O", 0.284, 0.3282, 0.6253], ["O", 0.2737, 0.2188, 0.7106], ["Sn", 0.6906, 0.3269, 0.5628], ["O", 0.6372, 0.76, 0.817], ["Sn", 0.3148, 0.0635, 0.8316], ["O", 0.8199, 0.1383, 0.7408], ["Al", 0.0046, 0.7839, 0.9103], ["Sn", 0.1264, 0.1146, 0.7421], ["Sn", 0.1809, 0.2383, 0.5089], ["O", 0.8298, 0.4046, 0.7619], ["O", 0.1937, 0.1082, 0.6332], ["O", 0.2668, 0.2667, 0.4564], ["O", 0.5663, 0.0451, 0.7272], ["Sn", 0.5677, 0.2186, 0.8991], ["O", 0.1512, 0.061, 0.5159], ["O", 0.6035, 0.5969, 0.7555], ["Al", 0.1099, 0.966, 0.6186], ["O", 0.492, 0.8061, 0.7528], ["Al", 0.6527, 0.7686, 0.7591], ["O", 0.8277, 0.0132, 0.5249], ["O", 0.7479, 0.7536, 0.7169], ["O", 0.4873, 0.5191, 0.5491], ["O", 0.0368, 0.4443, 0.6328], ["Al", 0.6694, 0.6788, 0.9394], ["O", 0.6018, 0.3007, 0.7581], ["O", 0.6016, 0.9416, 0.4617], ["O", 0.2047, 0.9929, 0.9565], ["O", 0.3091, 0.9579, 0.7313], ["O", 0.72, 0.8316, 0.9452], ["O", 0.4032, 0.1715, 0.8707], ["O", 0.5089, 0.837, 0.6735], ["Sn", 0.887, 0.5336, 0.6456], ["O", 0.8437, 0.7025, 0.6313], ["O", 0.978, 0.4741, 0.4581], ["O", 0.2323, 0.8422, 0.6448], ["O", 0.9854, 0.4665, 0.9038], ["O", 0.7839, 0.1791, 0.5849], ["Sn", 0.2447, 0.9091, 0.5115], ["O", 0.6767, 0.7994, 0.525], ["O", 0.9864, 0.0595, 0.5933], ["O", 0.5918, 0.2961, 0.5138], ["Al", 0.2626, 0.7538, 0.8546], ["O", 0.807, 0.913, 0.8504], ["O", 0.5096, 0.4985, 0.8186], ["Sn", 0.5069, 0.8304, 0.5339], ["Sn", 0.4202, 0.6265, 0.7712], ["O", 0.0758, 0.2655, 0.5621], ["Sn", 0.6281, 0.3696, 0.6535], ["O", 0.9146, 0.1723, 0.8764], ["O", 0.2921, 0.2349, 0.9464], ["Sn", 0.7732, 0.9052, 0.482], ["O", 0.7497, 0.4421, 0.6083], ["O", 0.5346, 0.2028, 0.9578], ["O", 0.2465, 0.9128, 0.8551], ["Sn", 0.8764, 0.3609, 0.8731], ["Al", 0.6714, 0.1335, 0.7599], ["O", 0.3108, 0.6611, 0.7194], ["Sn", 0.2883, 0.752, 0.5915], ["O", 0.9091, 0.9818, 0.4461]]}, "definitions": "The barrier for holes is the channel's valence edge less the insulator's, and that for electrons is the insulator's conduction edge less the channel's. By our own rule, the glass's valence edge passes over one filled level for every 20 anions, which in oxides usually puts it 0.2 to 0.7 eV under the highest, and with nitrogen can put it further. Its conduction edge passes over up to as many empty levels that are spread over fewer than ten atoms.", "notes_on_the_results": {"why_null": "Most of this design's stacks have no gap, so charge can cross their interfaces and pin the line-up. The mean barriers are left null, as are those of each stack with no gap."}, "run_times": ["r²SCAN and HSE06 on the channel's crystal in our DFT code (8 atoms): 26 s on 16 vCPUs (Intel Xeon).", "melt, quench and vibrations of the glass with PET-MAD, 6 runs (114 atoms): 1,437 to 2,734 s each on 4 vCPUs (AMD EPYC, Intel Xeon).", "r²SCAN relaxation of the glass in our DFT code, 6 runs (114 atoms): 235 to 470 s each on 16 vCPUs (AMD EPYC, Intel Xeon).", "levels of the glass in our DFT code, once with HSE06 and twice with dielectric-dependent PBE0, 6 runs (114 atoms): 297 to 503 s each on 16 vCPUs (AMD EPYC, Intel Xeon).", "melt and quench of the insulator on the channel with PET-MAD, 10 runs (235 atoms): 622 to 3,189 s each on 16 vCPUs (AMD EPYC, Intel Xeon).", "r²SCAN relaxation of the stack in our DFT code, 10 runs (235 atoms): 167 to 335 s each on 16 vCPUs (AMD EPYC, Intel Xeon)."]}